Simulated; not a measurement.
{"formula": "Y5Mg8Cu5", "space_group": "Pmma", "property": "orbital make-up of the electronic states", "method": {"name": "r²SCAN, with Löwdin's projections of the states", "program": "our DFT code", "known_error": "In our tests on 61 crystals, our DFT code and VASP agreed within 0.05 eV on a centre and 1 point on a share nine times in ten, but another choice of orbitals often changes a share by 10 to 60% of itself, and typically moves a centre by 0.1 eV, or by 0.3 for an early metal's d and 0.7 for a metal's p."}, "notes": ["Our DFT code projects the states on free atoms' orbitals, made orthogonal by Löwdin's method, and our own script averages over energy, so counts and shares are approximate.", "A shell's centre is the mean energy of the middle 80% of its filled states, over all its element's atoms, and its marks are the means around their 10% and 90% points. Its count includes its share of the bonds, so a formally empty shell has one too.", "Energies are from the Fermi level, and states are counted down to −12 eV, or −17 for Y 4d. A shell may have gaps between its marks, so its centre is a mean and needn't be a level. Weight in a distant band can pull a mark far out, and the centre too.", "Densities of states are of both spins, and are converged to about 5%, except beside narrow peaks and in dips. Those at the Fermi level are averaged over about 0.1 eV, so beside a steep edge they take in its tail.", "The d shell of Y is wide enough to take in part of the neighbours' states, so its weight in the filled states and at the Fermi level can be too high."], "caution": "Some of these results are doubtful; see the notes after them.", "values": {"filled_shells": {"Y 4d": {"electrons_per_atom": 2.4, "centre_eV": -1.62, "lower_mark_eV": -3.8, "upper_mark_eV": -0.2}, "Cu 3d": {"electrons_per_atom": 9.8, "centre_eV": -3.18, "lower_mark_eV": -3.5, "upper_mark_eV": -2.8}}, "states_at_the_fermi_level_per_eV_per_atom": 0.76, "mean_states_per_eV_per_atom_in_ranges_from_the_fermi_level": {"−1.5 to 0 eV": 0.54, "−0.3 to 0 eV": 0.77, "0 to 0.3 eV": 0.68, "0 to 1.5 eV": 0.59}, "shares_at_the_fermi_level_percent": {"Y 4d": 52, "Cu 3d": 3, "the rest": 44}, "states_at_the_fermi_level_per_eV_per_atom_of_its_element": {"Y 4d": 1.45, "Cu 3d": 0.084}}, "structure": {"cell": {"a": 26.459, "b": 3.957, "c": 7.421}, "sites": [["Y", "2e", 0.25, 0, 0.1988], ["Y", "4i", 0.106, 0, 0.0747], ["Y", "4i", 0.1496, 0, 0.5726], ["Mg", "2b", 0, 0.5, 0], ["Mg", "2f", 0.25, 0.5, 0.5407], ["Mg", "4i", 0.0238, 0, 0.7004], ["Mg", "4j", 0.0606, 0.5, 0.4044], ["Mg", "4j", 0.1905, 0.5, 0.9044], ["Cu", "2e", 0.25, 0, 0.7819], ["Cu", "4j", 0.0888, 0.5, 0.7844], ["Cu", "4j", 0.167, 0.5, 0.2825]], "relaxed_in": "r²SCAN", "starting_structure": "a calculated one from the Materials Project"}, "ground_state": {"method": "r²SCAN", "program": "our DFT code", "energy_above_hull_meV_per_atom": 1, "magnetic_order": "none"}, "notes_on_the_results": {"notes": ["Within 1.5 eV of the Fermi level the density of states, per eV and atom and averaged over about 0.1 eV, is highest (0.80) at −0.05 eV. Within 1.5 eV of the Fermi level it is lowest (0.37) at the lower end of that range.", "The rest of the states lies in shells that aren't named, such as most elements' outer s, or in no orbital, as between the atoms. At the Fermi level it is so large that the named shells are a poor description. Most metals' empty p shells aren't projected on, so their neighbours' counts and shares take in part of that weight."]}, "run_times": {"this_property": ["Our DFT code, r²SCAN single point with density of states (36 atoms, 135 k-points, 459-point k-mesh for the density of states): 3.5 min on 16 vCPUs (AMD EPYC)."]}}